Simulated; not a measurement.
{"formula": "ScMgZnSn", "space_group": "Pmmm", "property": "optical response and colour of a metal", "method": {"name": "r²SCAN", "program": "dft", "known_error": "In our tests on 21 metals, its reflectance near 633 nm missed the measured one by 4 percentage points in the median, but by 19 to 28 in copper, TiN and AuAl₂, and in an earlier test by 38 in VN."}, "notes": ["The spectrum is that of independent particles, without local fields or spin–orbit coupling. The free electrons' damping isn't calculated, but taken as 0.1 eV. The transitions between bands are smeared by 0.1 eV, and their lifetimes, which would smooth peaks and dips, are left out.", "A reflectance is a flat surface's at normal incidence, and the colour is that of its mirror reflection in daylight. They and ε are means over polarisations. The film is free-standing and has that mean ε, and the sunlight is AM1.5G. The sphere is far smaller than the wavelength, and a value for a range is a mean over photon energy.", "The lowest plasmon is taken as the first energy at which ε₁ rises through zero with an ε₂ under 2, or under 5 if that zero is sharp. The strongest peak of energy loss can lie far higher. Over 8 eV ε₁ often grazes zero, so the plasmon can be many eV wide, and another zero could have counted. Its energy hasn't been tested against measurement."], "values": {"unscreened_plasma_energy_of_free_electrons_eV": 5.14, "least_unscreened_plasma_energy_over_polarisations_eV": 4.84, "polarisation_of_plasmon_and_onset": "along a", "lowest_plasmon_eV": 13.81, "interband_onset_eV": null, "reflectance_percent": {"450 nm": 58, "550 nm": 59, "633 nm": 57, "650 nm": 56}, "permittivity_at_633_nm": {"ε1": 4.2, "ε2": 27}, "interband_ε2": {"0.5 eV": 25, "0.75 eV": 19, "1 eV": 22, "1.25 eV": 22, "1.5 eV": 20, "2 eV": 27, "3 eV": 14, "5 eV": 9.3}, "colour_CIELAB": {"L*": 81, "a*": -1, "b*": 1, "C*": 1}, "sunlight_absorbed_by_an_opaque_piece_percent": 41, "daylight_through_a_10_nm_film_percent": 17, "width_of_hyperbolic_range_eV": 0.0, "absorption_of_a_small_sphere_in_water_um2_per_um3": {"400 to 700 nm": 14, "700 to 1350 nm": 5.7}, "mean_interband_ε2_from_800_to_2500_nm": 21}, "structure": {"cell": {"a": 4.16, "b": 4.301, "c": 4.434}, "sites": [["Sc", "1a", 0, 0, 0], ["Mg", "1g", 0, 0.5, 0.5], ["Zn", "1d", 0.5, 0, 0.5], ["Sn", "1f", 0.5, 0.5, 0]], "relaxed_in": "r²SCAN", "starting_structure": "a calculated one from the Alexandria database"}, "ground_state": {"method": "r²SCAN", "program": "dft", "energy_above_hull_meV_per_atom": 29, "magnetic_order": "none"}, "notes_on_the_results": {"notes": ["The free electrons' plasma energy is 5.14 eV (5.5 along a, 5.1 along b and 4.8 along c). The plasmon is given for light polarised along a, where the crystal conducts best. That polarisation's ε₁ first rises through zero at 3.45 eV, but with an ε₂ of 8.6 that is too damped to count as a plasmon. The lowest zero that is sharp, or has little loss, is the plasmon at 13.81 eV.", "Up to 8 eV, the mean ε₂ of the transitions between bands has a local peak of 27 at 2.0 eV. For light polarised along a, the ε₂ of the transitions between bands is already over 1 at 0.3 eV, the lowest energy that is looked at, so no onset is given. A clear window, in which it stays under 1 just above the plasmon, is looked for only where the plasmon lies under 5 eV.", "At 633 nm, by axis, ε is −1.3 + 20i along a, 0.28 + 28i along b and 14 + 33i along c. Depending on the polarisation, it reflects 55% along a, 59% along b and 58% along c, a contrast of 3 points by the unrounded values.", "The absorption of a small sphere of it in water has no strong, clear peak between 0.5 and 5 eV, but rises to 53 μm² per μm³ by 5 eV. The sphere's plasmon needs ε₁ near −3.5 and a small ε₂.", "From 0.93 eV to 2.30 eV, ε₁ is negative for one polarisation and positive for another, and that is the widest of several such stretches. But to count as hyperbolic it has to be larger in size than ε₂ in both, and no such range is 0.05 eV wide. Within that stretch it comes nearest at 1.17 eV, where ε is −5.7 + 24i along a, −2.9 + 28i along b and 4.8 + 21i along c."]}, "run_times": {"this_property": ["r²SCAN single point with independent-particle optics (4 atoms, 700 k-points, 29 empty bands, k·p interpolation between the k-points): 12 min on 4 vCPUs (AMD EPYC)."]}}